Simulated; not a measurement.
{"material": "amorphous Zr₀.₈Al₀.₂O₁.₃₈N₀.₃₅ on Ge", "family": "amorphous insulators on silicon, germanium and other cubic channels", "design": {"channel": "Ge", "host": "Zr", "guest": "Al", "share": 0.2, "nitrogen": 0.2}, "what": "one periodic stack of amorphous Zr₀.₈Al₀.₂O₁.₃₈N₀.₃₅ and Ge(001), with two interfaces", "formula": "Al10Zr40Ge88N20O81", "method": "A stack is periodic, with two abrupt interfaces on Ge(001), and has no native oxide, interlayer, hydrogen or fixed charge. The insulator has just enough extra anions to take the electrons of the faces' cut bonds. The insulator was melted and quenched between the faces by the learned potential PET-MAD, with every mass set to 25 u, under restraints that keep the channel whole, its back bonds free of anions, the anions apart and the film unpolarised. Then r²SCAN relaxed it for up to about eight steps at one k-point, with the channel's inner planes held, and lined up the two sides by the potentials at their atoms. The insulator's edges are medians over 6 cells of the glass alone, which PET-MAD quenched and r²SCAN relaxed. They are from PBE0 with 1/ε∞ of exact exchange, in one snapshot of PET-MAD's zero-point and 300 K vibrations. The channel's edges are HSE06's at r²SCAN's lattice, with the valence edge raised as spin–orbit coupling raises r²SCAN's. The code is our DFT code, but for the channel's lattice and spin–orbit shift and the glass's ε∞, which are VASP's.", "check_against_measurements": {"summary": "This method failed its check, against internal photoemission from one group on 12 channels and photoemission from seven groups on silicon. Between channels, a change in the insulator's conduction edge over the channel's valence edge was 0.68 eV off (root mean square), where 0.5 was allowed and predicting no change gives 0.70. A change of insulator was 0.69 eV off for electrons, against 0.64, and 0.87 for holes, against 0.92. Without silica, both were about twice as far off as predicting no change. Against internal photoemission, the conduction edges of insulators other than silica lay 0.5 eV too low on silicon, on average, and 0.5 eV too high on germanium. Barriers for holes were 0.7 eV too high on average, and Al₂O₃'s and HfO₂'s on silicon 0.9 to 2.3 eV too high. Nine of the alloy channels weren't compared, SiGe among them. The channel's gap, which the barrier for electrons subtracts, is unchecked, as are the density, the permittivity and the bonds.", "properties": {}}, "caveats": ["The potential feels no long-range field, and it sets where the ions near the interface end up, and so the interface's dipole. Melting eight pairs again in r²SCAN moved their mean barriers by up to 0.7 eV, and the standard errors leave that out.", "A stack has a gap if r²SCAN gives it over 0.3 eV at its one k-point. The others are averaged in, and the mean is unsound if they are the majority.", "By our own rule, a cell is partly crystallised if its cations' strongest Bragg peak is over half a perfect crystal's. Glassy ones have 0.15 to 0.4 of it, and some lie between.", "The hybrid's gaps of these glasses can miss those of real films by about 2 eV either way. Silica's is 9.9 eV against a measured 8.9 (Afanas'ev and Stesmans, 2000)."], "this_stack": {"electron_barrier_ev": 1.84, "hole_barrier_ev": 1.959, "r2scan_gap_at_one_k_point_ev": 0.733}, "mean_of_all_stacks": {"electron_barrier_ev": 1.88, "hole_barrier_ev": 1.919, "percent_with_a_gap": 80.0}, "partly_crystallised": false, "strongest_bragg_peak_of_the_cations": 0.201, "mean_atom_of_the_channel_faces": {"bonds_to_insulator_anions": 1.875, "bonds_to_insulator_cations": 0.0, "bonds_along_the_face": 0.125, "share_with_under_four_bonds": 0.062}, "largest_force_left_ev_angstrom": 0.18, "quench_ps": 13.8, "structure_from_learned_potential": {"lattice_angstrom": [[11.361, 0.0, 0.0], [0.0, 11.361, 0.0], [0.0, 0.0, 32.533]], "sites_fractional": [["Ge", 0.0104, 0.0386, 0.4343], ["Ge", 0.2425, 0.2165, 0.439], ["Ge", 0.9899, 0.4928, 0.4425], ["Ge", 0.2661, 0.7853, 0.4358], ["Ge", 0.4794, 0.9843, 0.4356], ["Ge", 0.7779, 0.2959, 0.4244], ["Ge", 0.5241, 0.5217, 0.4529], ["Ge", 0.7503, 0.7269, 0.4387], ["Ge", 0.1387, 0.379, 0.3999], ["Ge", 0.3733, 0.1179, 0.3901], ["Ge", 0.1208, 0.8881, 0.3932], ["Ge", 0.3825, 0.6336, 0.3994], ["Ge", 0.6029, 0.3823, 0.3953], ["Ge", 0.8801, 0.1399, 0.3879], ["Ge", 0.6312, 0.8738, 0.3975], ["Ge", 0.8902, 0.6271, 0.3921], ["Ge", 0.0131, 0.2644, 0.3491], ["Ge", 0.2472, 0.9992, 0.3475], ["Ge", 0.0053, 0.756, 0.3494], ["Ge", 0.2566, 0.5057, 0.3536], ["Ge", 0.4972, 0.2476, 0.3495], ["Ge", 0.7505, 0.0017, 0.3511], ["Ge", 0.5059, 0.752, 0.3515], ["Ge", 0.7504, 0.5012, 0.3512], ["Ge", 0.125, 0.125, 0.3056], ["Ge", 0.375, 0.375, 0.3056], ["Ge", 0.125, 0.625, 0.3056], ["Ge", 0.375, 0.875, 0.3056], ["Ge", 0.625, 0.125, 0.3056], ["Ge", 0.875, 0.375, 0.3056], ["Ge", 0.625, 0.625, 0.3056], ["Ge", 0.875, 0.875, 0.3056], ["Ge", 0.0, 0.0, 0.2619], ["Ge", 0.25, 0.25, 0.2619], ["Ge", 0.0, 0.5, 0.2619], ["Ge", 0.25, 0.75, 0.2619], ["Ge", 0.5, 0.0, 0.2619], ["Ge", 0.75, 0.25, 0.2619], ["Ge", 0.5, 0.5, 0.2619], ["Ge", 0.75, 0.75, 0.2619], ["Ge", 0.125, 0.375, 0.2183], ["Ge", 0.375, 0.125, 0.2183], ["Ge", 0.125, 0.875, 0.2183], ["Ge", 0.375, 0.625, 0.2183], ["Ge", 0.625, 0.375, 0.2183], ["Ge", 0.875, 0.125, 0.2183], ["Ge", 0.625, 0.875, 0.2183], ["Ge", 0.875, 0.625, 0.2183], ["Ge", 0.0, 0.25, 0.1746], ["Ge", 0.25, 0.0, 0.1746], ["Ge", 0.0, 0.75, 0.1746], ["Ge", 0.25, 0.5, 0.1746], ["Ge", 0.5, 0.25, 0.1746], ["Ge", 0.75, 0.0, 0.1746], ["Ge", 0.5, 0.75, 0.1746], ["Ge", 0.75, 0.5, 0.1746], ["Ge", 0.125, 0.125, 0.131], ["Ge", 0.375, 0.375, 0.131], ["Ge", 0.125, 0.625, 0.131], ["Ge", 0.375, 0.875, 0.131], ["Ge", 0.625, 0.125, 0.131], ["Ge", 0.875, 0.375, 0.131], ["Ge", 0.625, 0.625, 0.131], ["Ge", 0.875, 0.875, 0.131], ["Ge", 0.0038, 0.9934, 0.0834], ["Ge", 0.2498, 0.2493, 0.0865], ["Ge", 0.0043, 0.5071, 0.0828], ["Ge", 0.2502, 0.7427, 0.0876], ["Ge", 0.5031, 0.9988, 0.0882], ["Ge", 0.7591, 0.2431, 0.0882], ["Ge", 0.5045, 0.5018, 0.0859], ["Ge", 0.7532, 0.7483, 0.084], ["Ge", 0.1412, 0.3814, 0.0397], ["Ge", 0.3777, 0.1214, 0.045], ["Ge", 0.1307, 0.8586, 0.0399], ["Ge", 0.3733, 0.6221, 0.0414], ["Ge", 0.6445, 0.3776, 0.0471], ["Ge", 0.874, 0.1203, 0.0399], ["Ge", 0.6252, 0.878, 0.0415], ["Ge", 0.8806, 0.6352, 0.0347], ["Ge", 0.9973, 0.2647, 0.0013], ["Ge", 0.3143, 0.9379, 0.0092], ["Ge", 0.9894, 0.7779, 0.9825], ["Ge", 0.3071, 0.4609, 0.9914], ["Ge", 0.5117, 0.255, 0.0078], ["Ge", 0.7048, 0.0411, 0.9957], ["Ge", 0.4872, 0.7691, 0.9955], ["Ge", 0.7823, 0.4698, 0.9941], ["N", 0.7179, 0.5164, 0.9458], ["N", 0.5684, 0.1198, 0.6445], ["O", 0.4658, 0.5665, 0.8842], ["N", 0.5231, 0.9972, 0.8017], ["O", 0.8807, 0.4265, 0.7235], ["O", 0.5613, 0.2502, 0.7431], ["O", 0.9122, 0.6309, 0.8371], ["O", 0.8926, 0.3621, 0.9748], ["O", 0.3123, 0.6719, 0.7267], ["O", 0.7853, 0.7097, 0.4907], ["Zr", 0.9251, 0.0501, 0.7616], ["Zr", 0.1102, 0.0421, 0.9375], ["O", 0.9747, 0.8025, 0.5329], ["O", 0.5874, 0.5626, 0.7831], ["Zr", 0.9884, 0.7811, 0.8046], ["O", 0.1128, 0.584, 0.871], ["O", 0.0095, 0.6383, 0.5837], ["O", 0.0544, 0.0325, 0.5388], ["Zr", 0.359, 0.7813, 0.6126], ["Al", 0.6123, 0.7339, 0.6433], ["Al", 0.46, 0.9139, 0.7592], ["N", 0.0669, 0.2091, 0.955], ["O", 0.335, 0.6215, 0.8188], ["O", 0.3089, 0.231, 0.4891], ["O", 0.0829, 0.4611, 0.7988], ["O", 0.7268, 0.9943, 0.9431], ["O", 0.7413, 0.7828, 0.9078], ["O", 0.7662, 0.0004, 0.6415], ["Zr", 0.0735, 0.2935, 0.6101], ["N", 0.7785, 0.7552, 0.6366], ["O", 0.0842, 0.9643, 0.7951], ["Zr", 0.7573, 0.6001, 0.8006], ["Zr", 0.8977, 0.9632, 0.528], ["O", 0.5783, 0.5157, 0.5076], ["O", 0.9428, 0.5177, 0.6564], ["Al", 0.0966, 0.014, 0.8487], ["O", 0.6795, 0.7617, 0.8165], ["N", 0.6099, 0.1626, 0.9764], ["O", 0.798, 0.1183, 0.5549], ["Zr", 0.1123, 0.6697, 0.5276], ["O", 0.0876, 0.1213, 0.7352], ["O", 0.1896, 0.7259, 0.4771], ["O", 0.5243, 0.0677, 0.4781], ["O", 0.0854, 0.9333, 0.6886], ["O", 0.1753, 0.4469, 0.6205], ["O", 0.6823, 0.563, 0.8604], ["Zr", 0.4848, 0.6219, 0.7357], ["Zr", 0.3908, 0.2963, 0.7305], ["O", 0.0555, 0.3329, 0.8599], ["O", 0.7714, 0.374, 0.5333], ["Zr", 0.44, 0.0108, 0.6677], ["N", 0.6393, 0.251, 0.8215], ["N", 0.5154, 0.6658, 0.6007], ["O", 0.884, 0.3034, 0.6102], ["O", 0.7213, 0.9804, 0.8701], ["Zr", 0.6885, 0.9451, 0.8107], ["O", 0.1647, 0.1505, 0.8241], ["N", 0.0548, 0.2637, 0.673], ["O", 0.7559, 0.2499, 0.6958], ["O", 0.7951, 0.4234, 0.8045], ["Zr", 0.5151, 0.6763, 0.8337], ["Al", 0.0032, 0.488, 0.8472], ["O", 0.3801, 0.4676, 0.7464], ["N", 0.9908, 0.0779, 0.8882], ["O", 0.2404, 0.6996, 0.6499], ["Zr", 0.5322, 0.4893, 0.9365], ["O", 0.0237, 0.7186, 0.6801], ["N", 0.9827, 0.9283, 0.9595], ["O", 0.4817, 0.7645, 0.773], ["O", 0.5758, 0.3277, 0.9042], ["O", 0.5475, 0.199, 0.5675], ["N", 0.0227, 0.844, 0.864], ["O", 0.8625, 0.678, 0.7586], ["N", 0.1034, 0.7042, 0.7603], ["Zr", 0.232, 0.0861, 0.7703], ["O", 0.2795, 0.9768, 0.9566], ["Zr", 0.1863, 0.7921, 0.7115], ["Zr", 0.1577, 0.9514, 0.5859], ["Al", 0.28, 0.4351, 0.5773], ["O", 0.3006, 0.9231, 0.7455], ["O", 0.276, 0.0553, 0.5473], ["Al", 0.8532, 0.2652, 0.5566], ["O", 0.2508, 0.7538, 0.9023], ["O", 0.0068, 0.2653, 0.5469], ["N", 0.4379, 0.3718, 0.9789], ["Zr", 0.663, 0.0386, 0.5903], ["Zr", 0.5806, 0.528, 0.5751], ["N", 0.5476, 0.973, 0.7152], ["Zr", 0.7094, 0.3692, 0.8603], ["O", 0.7515, 0.5917, 0.5608], ["Zr", 0.8201, 0.3811, 0.6605], ["N", 0.2831, 0.945, 0.635], ["N", 0.1129, 0.1378, 0.4599], ["O", 0.5014, 0.8525, 0.9484], ["O", 0.9908, 0.8927, 0.6079], ["Zr", 0.0926, 0.5992, 0.634], ["O", 0.3719, 0.8858, 0.4574], ["O", 0.2301, 0.5538, 0.5483], ["O", 0.119, 0.4916, 0.7182], ["O", 0.8864, 0.4478, 0.8842], ["O", 0.2809, 0.3927, 0.8448], ["Zr", 0.8851, 0.9117, 0.9033], ["Zr", 0.9587, 0.2613, 0.9045], ["Zr", 0.225, 0.5569, 0.7703], ["O", 0.2887, 0.5054, 0.9394], ["O", 0.867, 0.9021, 0.7925], ["Zr", 0.1549, 0.1773, 0.5241], ["Al", 0.6157, 0.8892, 0.907], ["Zr", 0.8152, 0.615, 0.9054], ["O", 0.4345, 0.417, 0.5859], ["O", 0.5088, 0.8567, 0.6425], ["Zr", 0.4436, 0.0992, 0.5316], ["N", 0.9729, 0.698, 0.9333], ["O", 0.3071, 0.1318, 0.7027], ["Al", 0.5369, 0.1558, 0.791], ["Al", 0.0961, 0.7256, 0.8949], ["O", 0.2205, 0.9954, 0.8828], ["O", 0.5191, 0.9709, 0.5625], ["O", 0.502, 0.8151, 0.8714], ["O", 0.2295, 0.7955, 0.5674], ["O", 0.6671, 0.5859, 0.4401], ["Zr", 0.7468, 0.2785, 0.7662], ["Zr", 0.0473, 0.3179, 0.732], ["O", 0.2243, 0.2942, 0.5672], ["O", 0.4171, 0.3228, 0.6701], ["O", 0.5086, 0.0251, 0.901], ["N", 0.7431, 0.0917, 0.7663], ["O", 0.5824, 0.6517, 0.6884], ["Zr", 0.9693, 0.5895, 0.7203], ["O", 0.6587, 0.4129, 0.6268], ["O", 0.1205, 0.1211, 0.6127], ["O", 0.383, 0.177, 0.7811], ["Zr", 0.8995, 0.878, 0.6589], ["O", 0.8649, 0.9885, 0.7085], ["Zr", 0.7708, 0.5206, 0.5006], ["Zr", 0.1507, 0.0929, 0.6743], ["Zr", 0.8439, 0.7352, 0.5771], ["O", 0.2078, 0.2979, 0.7634], ["Zr", 0.5251, 0.2907, 0.6249], ["Zr", 0.6256, 0.1506, 0.9115], ["Zr", 0.6945, 0.0716, 0.6978], ["Al", 0.169, 0.3107, 0.8213], ["O", 0.5172, 0.6289, 0.973], ["O", 0.9266, 0.2337, 0.7707], ["O", 0.7862, 0.2317, 0.8949], ["N", 0.8548, 0.4056, 0.452], ["O", 0.7615, 0.8908, 0.5612], ["O", 0.9915, 0.557, 0.4934], ["Zr", 0.2882, 0.5354, 0.8768], ["O", 0.9003, 0.9808, 0.4676], ["Zr", 0.3587, 0.8983, 0.904]]}, "structure_after_r2scan": {"lattice_angstrom": [[11.361, 0.0, 0.0], [0.0, 11.361, 0.0], [0.0, 0.0, 32.533]], "sites_fractional": [["Ge", 0.0014, 0.0334, 0.4346], ["Ge", 0.2348, 0.2052, 0.44], ["Ge", 0.9929, 0.4898, 0.4439], ["Ge", 0.2601, 0.7868, 0.4388], ["Ge", 0.4779, 0.9837, 0.4348], ["Ge", 0.7815, 0.2966, 0.4266], ["Ge", 0.5083, 0.5162, 0.443], ["Ge", 0.7493, 0.7183, 0.439], ["Ge", 0.1368, 0.373, 0.4018], ["Ge", 0.3688, 0.1144, 0.3901], ["Ge", 0.1151, 0.8845, 0.3947], ["Ge", 0.3689, 0.6362, 0.3984], ["Ge", 0.6038, 0.3728, 0.3951], ["Ge", 0.878, 0.1405, 0.3877], ["Ge", 0.6319, 0.8723, 0.3995], ["Ge", 0.8899, 0.6219, 0.3932], ["Ge", 0.0129, 0.2627, 0.349], ["Ge", 0.2428, 0.995, 0.3476], ["Ge", 0.0027, 0.7525, 0.3492], ["Ge", 0.2509, 0.5008, 0.353], ["Ge", 0.4941, 0.2442, 0.3489], ["Ge", 0.7486, 0.0006, 0.351], ["Ge", 0.5052, 0.7508, 0.3522], ["Ge", 0.7491, 0.4978, 0.3516], ["Ge", 0.125, 0.125, 0.3056], ["Ge", 0.375, 0.375, 0.3056], ["Ge", 0.125, 0.625, 0.3056], ["Ge", 0.375, 0.875, 0.3056], ["Ge", 0.625, 0.125, 0.3056], ["Ge", 0.875, 0.375, 0.3056], ["Ge", 0.625, 0.625, 0.3056], ["Ge", 0.875, 0.875, 0.3056], ["Ge", 0.0, 0.0, 0.2619], ["Ge", 0.25, 0.25, 0.2619], ["Ge", 0.0, 0.5, 0.2619], ["Ge", 0.25, 0.75, 0.2619], ["Ge", 0.5, 0.0, 0.2619], ["Ge", 0.75, 0.25, 0.2619], ["Ge", 0.5, 0.5, 0.2619], ["Ge", 0.75, 0.75, 0.2619], ["Ge", 0.125, 0.375, 0.2183], ["Ge", 0.375, 0.125, 0.2183], ["Ge", 0.125, 0.875, 0.2183], ["Ge", 0.375, 0.625, 0.2183], ["Ge", 0.625, 0.375, 0.2183], ["Ge", 0.875, 0.125, 0.2183], ["Ge", 0.625, 0.875, 0.2183], ["Ge", 0.875, 0.625, 0.2183], ["Ge", 0.0, 0.25, 0.1746], ["Ge", 0.25, 0.0, 0.1746], ["Ge", 0.0, 0.75, 0.1746], ["Ge", 0.25, 0.5, 0.1746], ["Ge", 0.5, 0.25, 0.1746], ["Ge", 0.75, 0.0, 0.1746], ["Ge", 0.5, 0.75, 0.1746], ["Ge", 0.75, 0.5, 0.1746], ["Ge", 0.125, 0.125, 0.131], ["Ge", 0.375, 0.375, 0.131], ["Ge", 0.125, 0.625, 0.131], ["Ge", 0.375, 0.875, 0.131], ["Ge", 0.625, 0.125, 0.131], ["Ge", 0.875, 0.375, 0.131], ["Ge", 0.625, 0.625, 0.131], ["Ge", 0.875, 0.875, 0.131], ["Ge", 0.9989, 0.9944, 0.083], ["Ge", 0.2463, 0.2487, 0.0867], ["Ge", 0.0014, 0.5078, 0.0828], ["Ge", 0.2521, 0.7414, 0.0858], ["Ge", 0.5003, 0.0037, 0.0885], ["Ge", 0.7571, 0.2439, 0.0878], ["Ge", 0.5043, 0.4972, 0.0876], ["Ge", 0.7499, 0.7514, 0.0842], ["Ge", 0.1249, 0.3698, 0.0399], ["Ge", 0.3733, 0.124, 0.0444], ["Ge", 0.1201, 0.8533, 0.0397], ["Ge", 0.3638, 0.5951, 0.0415], ["Ge", 0.6335, 0.371, 0.0469], ["Ge", 0.8665, 0.1211, 0.0379], ["Ge", 0.6266, 0.8902, 0.0421], ["Ge", 0.8717, 0.6333, 0.0354], ["Ge", 0.9783, 0.2671, 0.9985], ["Ge", 0.2937, 0.9472, 0.0101], ["Ge", 0.974, 0.7707, 0.9811], ["Ge", 0.2807, 0.4467, 0.9922], ["Ge", 0.502, 0.2551, 0.0045], ["Ge", 0.6958, 0.0504, 0.9929], ["Ge", 0.4705, 0.8153, 0.9987], ["Ge", 0.7638, 0.4743, 0.9965], ["N", 0.6891, 0.5253, 0.9496], ["N", 0.5291, 0.0894, 0.6425], ["O", 0.4319, 0.5659, 0.8892], ["N", 0.4866, 0.9904, 0.7999], ["O", 0.8542, 0.4126, 0.7279], ["O", 0.5218, 0.2417, 0.7522], ["O", 0.8722, 0.6274, 0.8395], ["O", 0.8736, 0.3711, 0.9767], ["O", 0.2789, 0.6691, 0.7258], ["O", 0.7842, 0.6819, 0.4911], ["Zr", 0.9037, 0.0286, 0.7551], ["Zr", 0.0879, 0.0385, 0.9369], ["O", 0.9598, 0.7931, 0.5325], ["O", 0.5513, 0.5569, 0.7838], ["Zr", 0.9573, 0.7706, 0.8028], ["O", 0.0831, 0.5758, 0.8663], ["O", 0.9797, 0.6263, 0.5833], ["O", 0.0437, 0.0233, 0.5426], ["Zr", 0.3256, 0.7194, 0.606], ["Al", 0.5767, 0.7102, 0.639], ["Al", 0.4289, 0.8994, 0.7589], ["N", 0.043, 0.2103, 0.951], ["O", 0.3032, 0.5966, 0.8196], ["O", 0.2996, 0.2132, 0.4908], ["O", 0.0068, 0.4869, 0.7872], ["O", 0.7142, 0.994, 0.9411], ["O", 0.7176, 0.776, 0.9057], ["O", 0.7382, 0.9905, 0.6386], ["Zr", 0.0383, 0.2857, 0.6078], ["N", 0.7402, 0.7405, 0.6275], ["O", 0.0582, 0.9536, 0.7941], ["Zr", 0.7214, 0.5941, 0.8012], ["Zr", 0.8853, 0.9599, 0.5295], ["O", 0.5403, 0.4879, 0.4977], ["O", 0.9062, 0.512, 0.6606], ["Al", 0.0686, 0.9956, 0.8484], ["O", 0.646, 0.7546, 0.8152], ["N", 0.5949, 0.1622, 0.9716], ["O", 0.7774, 0.1059, 0.5542], ["Zr", 0.1003, 0.6766, 0.5305], ["O", 0.0688, 0.1396, 0.7422], ["O", 0.1962, 0.7345, 0.4838], ["O", 0.5169, 0.0691, 0.4772], ["O", 0.038, 0.9472, 0.7076], ["O", 0.1407, 0.4309, 0.624], ["O", 0.6495, 0.5481, 0.8624], ["Zr", 0.4516, 0.6172, 0.7345], ["Zr", 0.359, 0.2908, 0.7341], ["O", 0.0337, 0.3306, 0.8499], ["O", 0.7351, 0.3543, 0.5292], ["Zr", 0.4052, 0.9771, 0.6661], ["N", 0.6094, 0.2157, 0.8304], ["N", 0.4861, 0.6255, 0.5995], ["O", 0.8554, 0.3029, 0.607], ["O", 0.6903, 0.973, 0.8683], ["Zr", 0.6567, 0.941, 0.8073], ["O", 0.1443, 0.1305, 0.827], ["N", 0.9902, 0.2613, 0.6767], ["O", 0.7119, 0.2311, 0.6979], ["O", 0.7439, 0.4088, 0.802], ["Zr", 0.4762, 0.662, 0.8326], ["Al", 0.9718, 0.4836, 0.8419], ["O", 0.3524, 0.4651, 0.7432], ["N", 0.9683, 0.068, 0.8878], ["O", 0.2039, 0.6845, 0.6497], ["Zr", 0.5181, 0.4728, 0.9331], ["O", 0.9902, 0.7176, 0.6799], ["N", 0.9636, 0.9219, 0.959], ["O", 0.4434, 0.7531, 0.7755], ["O", 0.558, 0.3256, 0.9043], ["O", 0.5331, 0.1829, 0.5669], ["N", 0.9968, 0.8371, 0.8627], ["O", 0.8295, 0.6723, 0.7605], ["N", 0.0725, 0.7026, 0.7581], ["Zr", 0.2062, 0.0621, 0.7718], ["O", 0.2581, 0.9702, 0.9563], ["Zr", 0.1561, 0.7929, 0.7067], ["Zr", 0.1404, 0.9534, 0.5935], ["Al", 0.2511, 0.4305, 0.583], ["O", 0.2734, 0.9097, 0.7458], ["O", 0.2625, 0.0632, 0.5556], ["Al", 0.8239, 0.2551, 0.5553], ["O", 0.2231, 0.7391, 0.9012], ["O", 0.9776, 0.2476, 0.5457], ["N", 0.4223, 0.3763, 0.9777], ["Zr", 0.6374, 0.0252, 0.5867], ["Zr", 0.5534, 0.4861, 0.5741], ["N", 0.5142, 0.9446, 0.7128], ["Zr", 0.6883, 0.3574, 0.8592], ["O", 0.7116, 0.5719, 0.5554], ["Zr", 0.8286, 0.3433, 0.6682], ["N", 0.2187, 0.9403, 0.6521], ["N", 0.1045, 0.1292, 0.4611], ["O", 0.4877, 0.8325, 0.9452], ["O", 0.9723, 0.8973, 0.6113], ["Zr", 0.0529, 0.585, 0.6363], ["O", 0.3684, 0.8883, 0.4572], ["O", 0.2315, 0.5788, 0.5677], ["O", 0.0927, 0.486, 0.7146], ["O", 0.8623, 0.437, 0.8811], ["O", 0.2635, 0.3686, 0.8588], ["Zr", 0.8623, 0.9038, 0.9037], ["Zr", 0.9433, 0.254, 0.8981], ["Zr", 0.191, 0.5493, 0.7661], ["O", 0.2424, 0.5009, 0.9433], ["O", 0.8416, 0.8993, 0.7929], ["Zr", 0.1381, 0.1685, 0.5253], ["Al", 0.5884, 0.8762, 0.9024], ["Zr", 0.792, 0.6106, 0.9045], ["O", 0.3998, 0.386, 0.5867], ["O", 0.4536, 0.8224, 0.6366], ["Zr", 0.4261, 0.0932, 0.5299], ["N", 0.9477, 0.6909, 0.9318], ["O", 0.2711, 0.1296, 0.7102], ["Al", 0.4881, 0.1513, 0.7992], ["Al", 0.068, 0.7164, 0.8922], ["O", 0.1939, 0.9779, 0.8829], ["O", 0.501, 0.9571, 0.5572], ["O", 0.4705, 0.8057, 0.8695], ["O", 0.2087, 0.8048, 0.5685], ["O", 0.6498, 0.5896, 0.4387], ["Zr", 0.7103, 0.2524, 0.7656], ["Zr", 0.0125, 0.3205, 0.7427], ["O", 0.1815, 0.308, 0.5623], ["O", 0.3934, 0.3054, 0.6743], ["O", 0.4832, 0.0136, 0.901], ["N", 0.7133, 0.0702, 0.7616], ["O", 0.5522, 0.6463, 0.6877], ["Zr", 0.9416, 0.5818, 0.7242], ["O", 0.6188, 0.3869, 0.6214], ["O", 0.104, 0.1278, 0.6179], ["O", 0.3351, 0.1832, 0.7896], ["Zr", 0.8576, 0.8562, 0.6549], ["O", 0.8145, 0.9448, 0.7077], ["Zr", 0.7267, 0.5017, 0.4967], ["Zr", 0.1174, 0.0886, 0.6803], ["Zr", 0.8118, 0.7137, 0.5687], ["O", 0.1771, 0.3389, 0.7739], ["Zr", 0.4922, 0.2671, 0.6269], ["Zr", 0.61, 0.1328, 0.9044], ["Zr", 0.661, 0.0463, 0.6961], ["Al", 0.174, 0.2832, 0.8273], ["O", 0.4539, 0.6586, 0.0005], ["O", 0.8883, 0.2138, 0.7722], ["O", 0.7711, 0.2255, 0.8947], ["N", 0.8517, 0.4124, 0.4543], ["O", 0.7445, 0.8783, 0.5559], ["O", 0.0324, 0.5496, 0.4924], ["Zr", 0.256, 0.5262, 0.8808], ["O", 0.8938, 0.9766, 0.4692], ["Zr", 0.3313, 0.8841, 0.9036]]}, "definitions": "The barrier for holes is the channel's valence edge less the insulator's, and that for electrons is the insulator's conduction edge less the channel's. By our own rule, the glass's valence edge passes over one filled level for every 20 anions, which in oxides usually puts it 0.2 to 0.7 eV under the highest, and with nitrogen can put it further. Its conduction edge passes over up to as many empty levels that are spread over fewer than ten atoms.", "run_times": ["r²SCAN and HSE06 on the channel's crystal in our DFT code (8 atoms): 44 s on 16 vCPUs (Intel Xeon).", "melt, quench and vibrations of the glass with PET-MAD, 6 runs (109 atoms): 1,829 to 2,073 s each on 4 vCPUs (AMD EPYC).", "r²SCAN relaxation of the glass in our DFT code, 6 runs (109 atoms): 206 to 485 s each on 16 vCPUs (AMD EPYC, Intel Xeon).", "levels of the glass in our DFT code, once with HSE06 and twice with dielectric-dependent PBE0, 6 runs (109 atoms): 236 to 750 s each on 16 vCPUs (AMD EPYC, Intel Xeon).", "melt and quench of the insulator on the channel with PET-MAD, 10 runs (239 atoms): 1,208 to 2,000 s each on 16 vCPUs (AMD EPYC).", "r²SCAN relaxation of the stack in our DFT code, 10 runs (239 atoms): 218 to 669 s each on 16 vCPUs (AMD EPYC, Intel Xeon)."]}